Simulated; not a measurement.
{"formula": "ZrS", "space_group": "P-6m2", "property": "optical response and colour of a metal", "method": {"name": "r²SCAN", "program": "dft", "known_error": "In our tests on 21 metals, its reflectance near 633 nm missed the measured one by 4 percentage points in the median, but by 19 to 28 in copper, TiN and AuAl₂, and in an earlier test by 38 in VN."}, "notes": ["The spectrum is that of independent particles, without local fields or spin–orbit coupling. The free electrons' damping isn't calculated, but taken as 0.1 eV. The transitions between bands are smeared by 0.1 eV, and their lifetimes, which would smooth peaks and dips, are left out.", "A reflectance is a flat surface's at normal incidence, and the colour is that of its mirror reflection in daylight. They and ε are means over polarisations. The film is free-standing and has that mean ε, and the sunlight is AM1.5G. The sphere is far smaller than the wavelength, and a value for a range is a mean over photon energy."], "caution": "Some of these results are doubtful; see the notes after them.", "structure": {"cell": {"a": 3.455, "c": 3.462}, "sites": [["Zr", "1a", 0, 0, 0], ["S", "1d", "1/3", "2/3", 0.5]], "relaxed_in": "r²SCAN", "starting_structure": "a calculated one from the Alexandria database"}, "values": {"unscreened_plasma_energy_of_free_electrons_eV": null, "polarisation_of_plasmon_and_onset": "none, as they are those of the mean ε", "lowest_plasmon_eV": null, "interband_onset_eV": null, "reflectance_percent": {"450 nm": 47, "550 nm": 48, "633 nm": 50, "650 nm": 51}, "permittivity_at_633_nm": {"ε1": 7.8, "ε2": 21}, "interband_ε2": {"0.5 eV": 15, "0.75 eV": 13, "1 eV": 13, "1.25 eV": 17, "1.5 eV": 19, "2 eV": 20, "3 eV": 13, "5 eV": 5.9}, "colour_CIELAB": {"L*": 75, "a*": 2, "b*": 2, "C*": 2}, "sunlight_absorbed_by_an_opaque_piece_percent": 52, "daylight_through_a_10_nm_film_percent": 25, "width_of_hyperbolic_range_eV": 0.0, "absorption_of_a_small_sphere_in_water_um2_per_um3": {"400 to 700 nm": 13, "700 to 1350 nm": 2.9}, "mean_interband_ε2_from_800_to_2500_nm": 15}, "ground_state": {"method": "r²SCAN", "program": "dft", "energy_above_hull_meV_per_atom": 0, "magnetic_order": "none"}, "notes_on_the_results": {"notes": ["In this method it is a semimetal, whose few free carriers depend on how the Fermi level is smeared. Their plasma energy comes out about 1.0 eV, which is too rough to count as a value, and the plasmon gets none either.", "Up to 8 eV, the mean ε₂ of the transitions between bands has local peaks of 24 at 1.8 eV, 13 at 5.4 eV and 12 at 7.3 eV. It is already over 1 at 0.3 eV, the lowest energy that is looked at, so no onset is given.", "At 633 nm, depending on the polarisation, it reflects 53% across c and 44% along c, a contrast of 9 points.", "Between 0.5 and 5 eV, a small sphere of it in water absorbs with its most prominent peak at 3.87 eV, where its cross-section for each volume is 46 μm² per μm³ and ε is 0.62 + 5.6i for the polarisation that absorbs most. The sphere's plasmon needs ε₁ near −3.5 and a small ε₂.", "From 5.83 eV to 6.14 eV, ε₁ is negative for one polarisation and positive for another, and that is the widest of several such stretches. But to count as hyperbolic it has to be larger in size than ε₂ in both, and no such range is 0.05 eV wide. Within that stretch it comes nearest at 5.96 eV, where ε is 5.0 + 8.7i across c and −1.2 + 11i along c."]}, "run_times": {"this_property": ["r²SCAN single point with independent-particle optics (2 atoms, 13×13×13 k-mesh, 17 empty bands): 5.0 min on 4 vCPUs (AMD EPYC)."]}}